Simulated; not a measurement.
{"formula": "RbCa2NpBr8", "space_group": "P2/m", "property": "Bader charges", "method": {"name": "r²SCAN+U (U = 1 eV on Np), with Bader's analysis of the density", "program": "our DFT code", "known_error": "In our tests on over 100 crystals, our DFT code's and VASP's mean charges of an element differed by 0.01 e in the median, and by about 0.3 e at most, in perchlorates, where our DFT code's match a calculation with all the electrons."}, "notes": ["Sites are numbered by element in the order of the structure's list, and are given only where an element's atoms differ by 0.05 e or more.", "A Bader charge is not an oxidation state: in a salt it's usually smaller, and in an alloy it also counts how the atoms share the space.", "Our own script averages the atoms' charges, and gives any maximum of the density on a bond between two like atoms of a non-metal or metalloid to those atoms.", "The values leave out spin–orbit coupling.", "The remaining notes are on the crystal's structure and ground state.", "The ground state's moments on neptunium are the spins alone, without the orbital moments that spin–orbit coupling brings. The real moments on neptunium, and their order, may be quite different, or they may vanish.", "With spin–orbit coupling a gap in r²SCAN+U is usually too narrow, so it needn't be nearer the real one than the gap without.", "r²SCAN+U can choose the wrong magnetic order, or give one to a crystal that really has none."], "caution": "The crystal's structure or ground state is in some doubt; see the notes after the results.", "values": {"mean_charges_e": {"Rb": 0.84, "Ca": 1.59, "Np": 2.02, "Br": -0.76}, "charges_of_unlike_sites_e": {"Br1": -0.79, "Br2": -0.76, "Br3": -0.73}, "mean_basin_volumes_Å3": {"Rb": 27.7, "Ca": 14.6, "Np": 22.5, "Br": 43.5}}, "structure": {"cell": {"a": 6.842, "b": 9.098, "c": 7.062, "beta": 90.51}, "sites": [["Rb", "1a", 0, 0, 0], ["Ca", "2l", 0.5, 0.2452, 0.5], ["Np", "1b", 0, 0.5, 0], ["Br", "2m", 0.2699, 0, 0.6218], ["Br", "2n", 0.2625, 0.5, 0.6632], ["Br", "4o", 0.2577, 0.2821, 0.1635]], "relaxed_in": "r²SCAN+U (U = 1 eV on Np)", "starting_structure": "a calculated one from the Alexandria database"}, "ground_state": {"method": "r²SCAN+U", "program": "our DFT code", "energy_above_hull_meV_per_atom": 64, "magnetic_order": "ferromagnetic", "kind_of_order_is_decided_in_this_method": false}, "notes_on_the_results": {"notes": ["The basins leave out 3% of the cell, where the density is under 0.001 electrons per bohr³.", "The remaining notes are on the crystal's structure and ground state.", "The magnetic order is undecided, since the lowest states are too close to rank with confidence."]}, "run_times": {"this_property": ["Our DFT code, r²SCAN+U single point with Bader charges (12 atoms, 96 k-points, spin-polarised): 51 s on 16 vCPUs (Intel Xeon)."]}}